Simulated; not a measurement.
{"formula": "BaSn2S3", "space_group": "P2_1/m", "property": "refractive index and optical absorption", "method": {"name": "r²SCAN+rVV10 by independent particles, moved to HSE06's gap, without excitons, local fields, phonons or spin–orbit coupling", "program": "dft", "known_error": "In our tests on 54 crystals with direct gaps over 1.2 eV, it missed the refractive index measured below the gap by 3% on average, while Abbe numbers were about a quarter too high, and absorption near the edge was often only half the measured."}, "notes": ["The onsets share the error of HSE06's gap. In our tests on 150 semiconductors to which it gave 1 to 4 eV, HSE06 missed the measured gap by 0.3 eV on average, and was up to about 1 eV too narrow in ionic ones.", "Coordinates of k are in the reciprocal axes of the conventional cell.", "The remaining notes are on the crystal's structure and ground state.", "The gap in r²SCAN+rVV10 is typically 20 to 30% too narrow, by our tests."], "caution": "Some of these results are doubtful; see the notes after them.", "structure": {"cell": {"a": 6.162, "b": 13.522, "c": 11.844, "beta": 100.9}, "sites": [["Ba", "2e", 0.1207, 0.25, 0.476], ["Ba", "4f", 0.2067, 0.0782, 0.871], ["Sn", "2e", 0.6169, 0.25, 0.7933], ["Sn", "2e", 0.8427, 0.25, 0.1009], ["Sn", "4f", 0.2212, 0.5511, 0.4488], ["Sn", "4f", 0.4547, 0.1142, 0.2266], ["S", "2e", 0.2484, 0.25, 0.0701], ["S", "2e", 0.5725, 0.25, 0.3785], ["S", "2e", 0.9597, 0.25, 0.7174], ["S", "4f", 0.0876, 0.0792, 0.2897], ["S", "4f", 0.2576, 0.6069, 0.0505], ["S", "4f", 0.408, 0.0714, 0.6138]], "relaxed_in": "r²SCAN+rVV10", "starting_structure": "a measured one from the Crystallography Open Database"}, "values": {"refractive_index_at_long_wavelengths": 2.85, "electronic_permittivity": 8.13, "refractive_index_at_589_nm": 3.32, "refractive_index_at_589_nm_by_polarisation": {"at 9° from c": 3.24, "nearly perpendicular to the bc plane": 3.32, "along b": 3.41}, "birefringence_at_long_wavelengths": 0.106, "birefringence_at_589_nm": 0.176, "abbe_number": null, "onset_of_direct_absorption_at_1_per_μm_eV": 2.19, "onset_above_band_gap_eV": 0.34, "onset_of_direct_absorption_at_10_per_μm_eV": 2.6, "direct_absorption_at_589_nm_per_μm": 0.37, "efficiency_of_an_ideal_solar_cell_0.5_μm_thick_by_direct_absorption_percent": 16.1}, "ground_state": {"method": "r²SCAN+rVV10", "program": "dft", "energy_above_hull_meV_per_atom": 0, "magnetic_order": "none"}, "notes_on_the_results": {"notes": ["Every transition is moved up by 0.32 eV, which makes the least direct gap 1.85 eV, as in HSE06. That is also its band gap.", "The transition across r²SCAN+rVV10's least direct gap, at the zone-boundary point k = (0.5, 0, −0.5), is forbidden or nearly so: its Kane energy 2|p|²/m is under 0.01 eV. The first transition at that point whose mean Kane energy is 1 eV or more lies 0.54 eV higher.", "Direct absorption that is under 1 per μm, but can still matter in a thick piece, begins at the least direct gap of 1.85 eV.", "Some polarisation reaches 1 per μm at 2.14 eV, and at 2.25 eV all of them do, a spread of 0.11 eV. The first polarisation lies at 16° from a and the last at 3° from c, 66° apart.", "Up to 9 eV, the mean ε₂, smoothed, has a peak of 11 at 4.8 eV.", "Light of 589 nm lies above the direct gap, so the index there is the real part of a complex one, which we haven't tested and which can change fast with the wavelength. The mean index rises by 0.5570 from 656 to 486 nm, for an Abbe number of 4.2, which doesn't count, since the crystal absorbs at or near those wavelengths.", "Sunlight (AM1.5G) offers 18.3 mA/cm² above the band gap of 1.85 eV, of which a film 500 nm thick on a mirror, with no reflection at its front, absorbs 11.4. With only the radiative loss of a perfect absorber with that gap, a film's efficiency would be 16.1%.", "The remaining notes are on the crystal's structure and ground state.", "Learned potentials relaxed some other structures of this formula and put them higher, and DFT didn't calculate them, so one may still be lower."]}, "run_times": {"this_property": ["HSE06 single point with band energies (36 atoms, 6 k-points, bands at 6 k-points): 55 s on 32 vCPUs (AMD EPYC).", "r²SCAN+rVV10 single point with independent-particle optics, 2 runs (36 atoms, 20 k-points): 37 s (1 k-point for the optics, 94 empty bands) and 33 min (203 empty bands) on 16 vCPUs (AMD EPYC).", "Together these used 9.5 vCPU-hours."]}}